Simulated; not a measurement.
{"formula": "Sc5Ga2Te2", "space_group": "Cmce", "property": "Bader charges", "method": {"name": "r²SCAN, with Bader's analysis of the density", "program": "our DFT code", "known_error": "In our tests on over 100 crystals, our DFT code's and VASP's mean charges of an element differed by 0.01 e in the median, and by about 0.3 e at most, in perchlorates, where our DFT code's match a calculation with all the electrons."}, "notes": ["Sites are numbered by element in the order of the structure's list, and are given only where an element's atoms differ by 0.05 e or more.", "A Bader charge is not an oxidation state: in a salt it's usually smaller, and in an alloy it also counts how the atoms share the space.", "Our own script averages the atoms' charges, and gives any maximum of the density on a bond between two like atoms of a non-metal or metalloid to those atoms.", "Electrons between the atoms, as in an electride, count as an atom's unless the density has a maximum there.", "The values leave out spin–orbit coupling."], "caution": "The crystal's structure or ground state is in some doubt; see the notes after the results.", "values": {"mean_charges_e": {"Sc": 1.42, "Ga": -2.0, "Te": -1.56}, "charges_of_unlike_sites_e": {"Sc1": 1.34, "Sc2": 1.44}, "mean_basin_volumes_Å3": {"Sc": 12.9, "Ga": 29.6, "Te": 38.1}}, "structure": {"cell": {"a": 14.457, "b": 7.448, "c": 7.428}, "sites": [["Sc", "4a", 0, 0, 0], ["Sc", "16g", 0.125, 0.1662, 0.3316], ["Ga", "8f", 0, 0.1275, 0.6257], ["Te", "8d", 0.2058, 0, 0]], "relaxed_in": "r²SCAN", "starting_structure": "a calculated one from the Alexandria database"}, "ground_state": {"method": "r²SCAN", "program": "our DFT code", "energy_above_hull_meV_per_atom": 0, "magnetic_order": "ferromagnetic"}, "notes_on_the_results": {"notes": ["The remaining notes are on the crystal's structure and ground state.", "DFT often gives a metal weak moments that the real one lacks, so this one's may not be real."]}, "run_times": {"this_property": ["Our DFT code, r²SCAN single point with Bader charges (18 atoms, 256 k-points, spin-polarised): 1.9 min on 16 vCPUs (AMD EPYC)."]}}